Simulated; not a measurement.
{"formula": "Ti4AuZn5", "space_group": "C2/m", "property": "plasma frequency and Fermi velocity", "method": {"name": "r²SCAN", "program": "The DFT code and BoltzTraP2 26.3.1", "known_error": "In our tests on 28 metals, its plasma frequencies missed the measured ones by 13% in the median and were mostly too high, most of all in the magnets Fe and FeSn, at 1.7 and 2.6 times the measured."}, "notes": ["BoltzTraP2 interpolated the bands from 1363 irreducible k-points. The sums over the Fermi surface are at 300 K, without spin–orbit coupling. The plasma frequency is Drude's, unscreened. All electrons are taken to have one mean free path λ, which isn't calculated. Correlations that make electrons heavier are left out.", "These are the figures of the magnetic order that is given, and can change much with that order.", "The remaining notes are on the crystal's structure and ground state.", "r²SCAN can give a metal moments that are too large, or that the real one lacks, and can choose the wrong order."], "caution": "The crystal's structure or ground state is in some doubt; see the notes after the results.", "structure": {"cell": {"a": 16.317, "b": 3.936, "c": 5.604, "beta": 120.75}, "sites": [["Ti", "4i", 0.2039, 0, 0.2984], ["Ti", "4i", 0.3964, 0, 0.0985], ["Au", "2a", 0, 0, 0], ["Zn", "2c", 0, 0, 0.5], ["Zn", "4i", 0.1986, 0, 0.7972], ["Zn", "4i", 0.401, 0, 0.6042]], "relaxed_in": "r²SCAN", "starting_structure": "a calculated one from the Alexandria database"}, "values": {"plasma_frequency_eV": 3.07, "rms_fermi_velocity_1e5_m_per_s": 3.07, "resistivity_times_mean_free_path_1e-16_ohm_m2": 16.9, "lowest_plasma_frequency_eV": 2.21, "highest_plasma_frequency_eV": 4.22, "resistivity_times_mean_free_path_along_best_axis_1e-16_ohm_m2": 9.28, "resistivity_times_mean_free_path_along_worst_axis_1e-16_ohm_m2": 30.5}, "ground_state": {"method": "r²SCAN", "program": "dft", "energy_above_hull_meV_per_atom": 83, "magnetic_order": "antiferromagnetic", "kind_of_order_is_decided_in_this_method": false}, "notes_on_the_results": {"notes": ["The plasma frequency is 4.22 eV along b, 2.36 at 22° from the normal to the bc plane and 2.21 at 22° from c, with a root mean square of 3.07. On their own k-mesh, these sums have 0.59 states per eV and atom at the Fermi level.", "The resistivity times λ is 9.28 × 10⁻¹⁶ Ω m² along b, 27.3 at 16° from the normal to the bc plane and 30.5 at 16° from c, with a harmonic mean of 16.9.", "The remaining notes are on the crystal's structure and ground state.", "The crystal's relaxation moved far from the starting structure.", "The magnetic order is undecided, since the lowest states are too close to rank with confidence."]}, "run_times": {"this_property": ["r²SCAN single point with band energies, 9 runs (20 atoms, 324 k-points, spin-polarised): from 93 s to 4.2 min (both of those: bands at 320 k-points) on 16 vCPUs, summing to 27 min.", "BoltzTraP2, band interpolation and Boltzmann transport, 4 runs (20 atoms): from 4 s (24 bands, 77 irreducible k-points) to 12 s (26 bands, 1,363 irreducible k-points) on 4 vCPUs (Intel Xeon), summing to 26 s.", "Together these used 7.3 vCPU-hours."]}}